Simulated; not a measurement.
{"formula": "Y3ScS4", "space_group": "Cmmm", "property": "orbital make-up of the electronic states", "method": {"name": "r²SCAN, with Löwdin's projections of the states", "program": "our DFT code", "known_error": "In our tests on 61 crystals, our DFT code and VASP agreed within 0.05 eV on a centre and 1 point on a share nine times in ten, but another choice of orbitals often changes a share by 10 to 60% of itself, and typically moves a centre by 0.1 eV, or by 0.3 for an early metal's d and 0.7 for a metal's p."}, "notes": ["Our DFT code projects the states on free atoms' orbitals, made orthogonal by Löwdin's method, and our own script averages over energy, so counts and shares are approximate.", "A shell's centre is the mean energy of the middle 80% of its filled states, over all its element's atoms, and its marks are the means around their 10% and 90% points. Its count includes its share of the bonds, so a formally empty shell has one too.", "Energies are from the Fermi level, and states are counted down to −17 eV. A shell may have gaps between its marks, so its centre is a mean and needn't be a level. Weight in a distant band can pull a mark far out, and the centre too.", "Densities of states are of both spins, and are converged to about 5%, except beside narrow peaks and in dips. Those at the Fermi level are averaged over about 0.1 eV, so beside a steep edge they take in its tail.", "The rest of the states lies in shells that aren't named, such as most elements' outer s, or in no orbital, as between the atoms. Most metals' empty p shells aren't projected on, so their neighbours' counts and shares take in part of that weight.", "The d shells of Y and Sc are wide enough to take in part of the neighbours' states, so their weight in the filled states and at the Fermi level can be too high."], "values": {"filled_shells": {"Y 4d": {"electrons_per_atom": 2.2, "centre_eV": null, "lower_mark_eV": null, "upper_mark_eV": -0.4}, "Sc 3d": {"electrons_per_atom": 1.9, "centre_eV": -3.25, "lower_mark_eV": null, "upper_mark_eV": -0.2}, "S 3p": {"electrons_per_atom": 4.7, "centre_eV": -5.6, "lower_mark_eV": -6.8, "upper_mark_eV": -4.6}}, "states_at_the_fermi_level_per_eV_per_atom": 0.46, "mean_states_per_eV_per_atom_in_ranges_from_the_fermi_level": {"−1.5 to 0 eV": 0.29, "−0.3 to 0 eV": 0.45, "0 to 0.3 eV": 0.52, "0 to 1.5 eV": 0.73}, "shares_at_the_fermi_level_percent": {"Y 4d": 55, "Sc 3d": 29, "S 3p": 8, "the rest": 8}, "states_at_the_fermi_level_per_eV_per_atom_of_its_element": {"Y 4d": 0.67, "Sc 3d": 1.07, "S 3p": 0.074}}, "structure": {"cell": {"a": 7.715, "b": 10.905, "c": 3.857}, "sites": [["Y", "2a", 0, 0, 0], ["Y", "4f", 0.25, 0.25, 0.5], ["Sc", "2b", 0.5, 0, 0], ["S", "4h", 0.2606, 0, 0.5], ["S", "4i", 0, 0.2553, 0]], "relaxed_in": "r²SCAN", "starting_structure": "a calculated one from the Alexandria database"}, "ground_state": {"method": "r²SCAN", "program": "our DFT code", "energy_above_hull_meV_per_atom": 20, "magnetic_order": "none"}, "notes_on_the_results": {"notes": ["Part of Y 4d lies far down, among the s bands, which pull its lower mark down to −12.0 eV, and can pull its centre too, which comes out at −4.34 eV, so neither is given as a value.", "Part of Sc 3d lies far down, among the s bands, which pull its lower mark down to −9.0 eV, so that isn't given as a value.", "Within 1.5 eV of the Fermi level the density of states, per eV and atom and averaged over about 0.1 eV, is highest (1.19) at the upper end of that range. Within 1.5 eV of the Fermi level it is lowest (0.15) at the lower end of that range."]}, "run_times": {"this_property": ["Our DFT code, r²SCAN single point with density of states (8 atoms, 324 k-points, 2,057-point k-mesh for the density of states): 17 s on 16 vCPUs (AMD EPYC)."]}}